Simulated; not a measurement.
{"formula": "MoCr22C6", "space_group": "Fm-3m", "property": "magnetocrystalline anisotropy and orbital moments", "method": {"name": "r²SCAN with spin–orbit coupling, in the projected form, by second variation, summed by tetrahedra, without the spins' canting", "program": "dft", "known_error": "On 20 ferromagnetic metals in our tests, given their measured structures and orders, it had the measured easy direction for 16 and the anisotropy constant within a factor of two for 10, but another order can reverse its sign. r²SCAN has no unique form for spins that can tilt. On 60 random magnets with small cells, in the DFT code but with smearing, older PAW data and coarser k-meshes, the spin–orbit part in its multicollinear form, which we trust less, differed from the projected form's by a median of 21%, and had the other sign for 6."}, "notes": ["The anisotropy is for 0 K, and includes the dipolar energy. We haven't tested the orbital moments against measurements.", "The remaining notes are on the crystal's structure and ground state.", "r²SCAN puts the magnetic metals Cr, Fe and Co too low in energy beside many of their compounds, so one that has been made can seem unstable, most of all where that element is among its competing phases.", "r²SCAN can give a metal moments that are too large, or that the real one lacks, and can choose the wrong order."], "caution": "The crystal's structure or ground state is in some doubt; see the notes after the results.", "structure": {"cell": {"a": 10.717}, "sites": [["Mo", "4a", 0, 0, 0], ["Cr", "8c", 0.25, 0.25, 0.25], ["Cr", "32f", 0.3826, 0.3826, 0.3826], ["Cr", "48h", 0, 0.1716, 0.1716], ["C", "24e", 0.2729, 0, 0]], "relaxed_in": "r²SCAN", "starting_structure": "a calculated one from the Materials Project"}, "values": {"anisotropy_constant_MJ_per_m3": 0.16, "anisotropy_energy_meV_per_magnetic_atom": 0.014, "easy_axis": "[−0.50 1 0.73]", "hard_axis": "[1 0.27 0.32]", "direction_is_clear_of_the_k_point_error": true, "orbital_moments_μB": {"spins along [−0.50 1 0.73]": {"Cr1": -0.013, "Cr2": -0.011, "Cr3": -0.006}, "spins along [−0.11 −0.79 1]": {"Cr1": -0.013, "Cr2": -0.01, "Cr3": -0.005}}}, "ground_state": {"method": "r²SCAN", "program": "dft", "energy_above_hull_meV_per_atom": 128, "magnetic_order": "antiferromagnetic"}, "notes_on_the_results": {"notes": ["In the calculated order, spins are opposed in all of the Cr3–Cr3 pairs at 2.38 Å and in all of the Cr1–Cr2 pairs at 2.46 Å. An element's sites are numbered as they come in the structure. The real crystal's pattern can be another.", "Spin–orbit coupling is added to the collinear state by second variation. In r²SCAN the spin moments within atomic spheres are Cr1 ±2.32; Cr2 ±1.83, ±1.74 and ±1.71; Cr3 −1.57 to 1.57 μB.", "The easiest direction is [−0.50 1 0.73]. Spins along [−0.11 −0.79 1] cost 0.0140 meV per magnetic atom more, and along [1 0.27 0.32], the hardest, 0.0194. The barrier between the first two is K = 0.160 MJ/m³, to within about 0.041 from the k-points and how they are summed. The order has less symmetry than the crystal, and these directions are for one of its domains.", "In meV per magnetic atom, the energy along [−0.11 −0.79 1] less that along [−0.50 1 0.73] is made of +0.0133 from spin–orbit coupling in second variation with smearing, +0.0007 from removing the smearing and +0.0000 from the dipolar fields between the atoms (without a sample's shape). Half the change in each element's spin–orbit energy is Mo +0.0050, Cr +0.0080, C +0.0000. That splits what two elements cause together equally between them, and would add up to the first part if second order were exact.", "Orbital moments are means over a site's atoms, projected on orthogonalised (Löwdin) atomic orbitals, in second variation, and positive where parallel to the atom's spin.", "The dipolar part is summed over the spin density of the run without spin–orbit coupling. It leaves out each atom's field on itself, taking an atom to be all the points that lie nearest to it.", "In its projected form, r²SCAN sees the spin density only along the direction that is being tested, so a tilt of the spins away from that direction has no exchange field. Symmetry lets the spins cant when they lie along some of these directions. The projected form leaves out the energy of that canting, which can exceed the whole anisotropy, and reverse its sign.", "The finest k-mesh has 1,000 points. The directions' energies are summed on it by tetrahedra, which have no smearing but converge more slowly with the k-mesh. The density, the spin and orbital moments and the elements' shares have a Gaussian smearing of 0.1 eV. The PAW data and the cutoff, of 528 eV, are the defaults of the DFT code.", "The remaining notes are on the crystal's structure and ground state.", "In its magnetic order, a distortion strains the crystal by up to 0.5% and shifts atoms by up to 0.04 Å, which is averaged out in the structure that is given."]}, "run_times": {"this_property": ["r²SCAN single point (29 atoms, 5×5×5 k-mesh, spin-polarised): 5.1 min on 16 vCPUs (Intel Xeon).", "NumPy and SciPy, dipolar sum over the spin density: 13 s on 16 vCPUs (Intel Xeon).", "r²SCAN single point with force-theorem magnetic anisotropy, continued from the converged state (29 atoms, 5×5×5 k-mesh, 10×10×10 k-mesh for the non-self-consistent bands, spin-polarised): 36 min on 16 vCPUs (Intel Xeon).", "Together these used 11 vCPU-hours."]}}